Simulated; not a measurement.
{"formula": "Ba2AuAs", "space_group": "Fm-3m", "property": "band gap", "method": {"name": "HSE06, without phonons or spin–orbit coupling, but for the values that name the coupling", "program": "dft"}, "notes": ["HSE06's band edges were sought on its k-mesh, at points where the ground state's bands lie at or near their edges, and where its own levels pointed to a narrower gap. So a place that symmetry doesn't fix is usually taken from those bands, and is only rough.", "The change that spin–orbit coupling makes to the gap is from HSE06 made self-consistent with it.", "In our tests on 16 gaps under 4 eV, HSE06 with the coupling was 0.2 eV narrower than measured on average, and it can be 1 eV narrower in an ionic crystal.", "Coordinates of k are in the reciprocal axes of the conventional cell."], "structure": {"cell": {"a": 7.918}, "sites": [["Ba", "8c", 0.25, 0.25, 0.25], ["Au", "4a", 0, 0, 0], ["As", "4b", 0.5, 0.5, 0.5]], "relaxed_in": "r²SCAN+rVV10", "starting_structure": "a calculated one from the Open Quantum Materials Database"}, "values": {"band_gap_eV": 0.92, "gap_type": "indirect", "valence_top_at": "L", "conduction_bottom_at": "near k = (0.46, 0.01, 0)", "least_direct_gap_eV": 1.23, "least_direct_gap_at": "near k = (0.46, 0.01, 0)", "band_gap_with_spin_orbit_eV": 0.86, "least_direct_gap_with_spin_orbit_eV": 1.16}, "ground_state": {"method": "r²SCAN+rVV10", "program": "dft", "energy_above_hull_meV_per_atom": 16, "band_gap_eV": 0.8, "band_gap_with_spin_orbit_eV": 0.74, "magnetic_order": "none"}, "notes_on_the_results": {"on_the_method": {"known_error": "In our tests on 27 semiconductors to which it gave under 1 eV, HSE06 missed the measured gap by 0.2 eV on average."}}, "run_times": {"this_property": ["HSE06 single point with band energies, 2 runs (4 atoms): 9 s (3×3×3 k-mesh, bands at 2 k-points) and 12 s (5×5×5 k-mesh, bands at 5 k-points) on 16 vCPUs (AMD EPYC).", "HSE06+SOC single point with band energies (4 atoms, 3×3×3 k-mesh, bands at 2 k-points): 32 s on 16 vCPUs (AMD EPYC).", "Together these used 14 vCPU-minutes."]}}